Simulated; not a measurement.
{"formula": "FeRhGe", "space_group": "P4/nmm", "property": "relaxed structure and formation energy", "method": {"name": "r²SCAN", "program": "dft", "known_error": "On magnetic metals in our tests, it missed measured formation enthalpies by 0.08 eV per atom and volumes by 2% on average. Its competing phases and elements may have used any of our builds. Put on one zero, their energies agreed within 0.13 meV per atom in nine of ten, but about one magnetic run in fifty ended in another state."}, "notes": ["A learned potential took the relaxation's first steps, and DFT finished it. No distortion of lower symmetry was looked for, except any that an order of spins or orbitals brings, so the crystal may be unstable against one.", "The hull is built from a list of measured and predicted phases of these elements, in the same method. Most of those were relaxed by a learned potential and then loosely by DFT, which in a few left the potential's cell as it was.", "In our tests the cohesive energies of 22 transition metals missed by 0.4 eV per atom on average, and a compound carries its elements' errors in proportion.", "The states at the Fermi level are averaged over about 0.1 eV.", "The formation energy is relative to ferromagnetic bcc Fe, fcc Rh and diamond Ge.", "r²SCAN puts the magnetic metals Cr, Fe and Co too low in energy beside many of their compounds, so one that has been made can seem unstable, most of all where that element is among its competing phases. In our tests, the formation energies of CoSb, Co₂P, Zr₂Co, HfCo₂, FeGe, FeSi and Cr₃Si lay about 0.1 to 0.2 eV per atom above measured ones, but those of Pt's alloys with Cr or Fe (CrPt₃, FePt, FePt₃ and Fe₃Pt) lay about as far below.", "r²SCAN can give a metal moments that are too large, or that the real one lacks, and can choose the wrong order."], "structure": {"origin_choice": 2, "cell": {"a": 3.557, "c": 6.442}, "sites": [["Fe", "2a", 0.75, 0.25, 0], ["Rh", "2c", 0.25, 0.25, 0.3465], ["Ge", "2c", 0.25, 0.25, 0.7214]], "relaxed_in": "r²SCAN", "before_relaxation": {"source": "a calculated one from the Alexandria database", "space_group": "P4/nmm", "origin_choice": 2, "cell": {"a": 3.573, "c": 6.489}, "sites": [["Fe", "2a", 0.75, 0.25, 0], ["Rh", "2c", 0.25, 0.25, 0.3474], ["Ge", "2c", 0.25, 0.25, 0.7253]]}}, "values": {"formation_energy_eV_per_atom": -0.337, "energy_above_hull_meV_per_atom": 36, "cohesive_energy_eV_per_atom": 5.0, "band_gap_eV": 0.0, "states_at_fermi_level_per_eV_per_atom": 0.27, "unenhanced_sommerfeld_coefficient_mJ_per_K2_per_mol_of_atoms": 0.64, "density_g_per_cm3": 9.43, "volume_Å3_per_atom": 13.58, "magnetic_order": "antiferromagnetic", "kind_of_order_is_decided_in_this_method": true, "net_moment_μB_per_formula_unit": 0.0, "dimensions_of_bonding": 3, "is_polar": false, "nearest_neighbours_Å": {"Rh–Ge": 2.42, "Fe–Fe": 2.52}, "neighbours": {"Fe": "4 Fe at 2.52 Å, 4 Ge at 2.53 Å and 4 Rh at 2.85 Å [cuboctahedron]", "Rh": "5 Ge (1 at 2.42 and 4 at 2.55 Å) and 4 Fe at 2.85 Å", "Ge": "5 Rh (1 at 2.42 and 4 at 2.55 Å) and 4 Fe at 2.53 Å"}, "shortest_distances_of_other_pairs_Å": {"Rh–Rh": 3.2, "Ge–Ge": 3.56}, "lowest_mixture_of_other_formulas": [{"formula": "RhGe", "space_group": "Pnma", "share_of_atoms": 0.63, "formation_energy_eV_per_atom": -0.558, "structure_is_from": "the Materials Project"}, {"formula": "Fe15Ge", "space_group": "Cmmm", "share_of_atoms": 0.296, "formation_energy_eV_per_atom": -0.034, "structure_is_by_analogy": true}, {"formula": "Fe3Rh", "space_group": "P4/mmm", "share_of_atoms": 0.074, "formation_energy_eV_per_atom": -0.165, "structure_is_from": "Alexandria"}], "energy_above_that_mixture_meV_per_atom": 36}, "notes_on_the_results": {"notes": ["Another structure of this formula, one built by analogy with a form of MnRhGe, in space group Ima2, lies 91 meV per atom above the crystal.", "It has no gap, as the valence and conduction bands overlap, by at least 0.60 eV."]}, "run_times": {"relaxation_and_ground_state": ["The learned potential PET-OMat, first guess at the structure, which DFT may not use (6 atoms): 11 s on 4 vCPUs (AMD EPYC).", "r²SCAN single point, 10 runs: from 7 s (6 atoms, 512 k-points, light settings) to 28 s (12 atoms, 256 k-points, spin-polarised, light settings) on 4 vCPUs (AMD EPYC), summing to 2.8 min.", "r²SCAN single point, 6 runs (spin-polarised): from 9 s (12 atoms, 256 k-points, light settings) to 19 s (12 atoms, 576 k-points) on 16 vCPUs (AMD EPYC), summing to 84 s.", "r²SCAN relaxation, 3 runs (spin-polarised): from 11 s (6 atoms, 486 k-points, 5 steps) to 22 s (12 atoms, 243 k-points, 7 steps) on 16 vCPUs, summing to 51 s.", "r²SCAN single point with band energies, 3 runs (12 atoms, 576 k-points, spin-polarised): from 11 s (bands at 6 k-points) to 30 s (bands at 429 k-points) on 16 vCPUs (AMD EPYC), summing to 63 s.", "Together these used 65 vCPU-minutes."]}}